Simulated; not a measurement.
{"material": "P4/mmm SrNb₄O₆(001) on Pmmn Cu₃Al(021)", "family": "joints between two conductors", "design": {"substrate": "Cu3Al", "film": "SrNb4O6", "fit": 1}, "method": "One abrupt interface between two stoichiometric slabs in vacuum, at 0 K, with the film strained to the substrate. Indices are on the axes of each space group's standard setting. Each crystal was relaxed beforehand in r²SCAN+rVV10 in VASP. The learned potential PET-MAD ranked its faces and endings, and with D3 chose the arrangement, and but for magnetic metals and some other magnets set the film's thinning and inner displacements and each slab's far face, which DFT holds as they are. r²SCAN+rVV10 in our DFT code (PAW, 480 eV, dipole correction) relaxed up to 6 Å on each side of the interface, and the same atoms of each slab alone, for up to three pairs of endings. The values are those of the pair with the highest work of separation less the cost of its two cuts, which is the potential's less what the bare slabs gain in DFT.", "check_against_measurements": {"summary": "The works were compared with published values for 30 pairs. The 6 pairs of solid elements, whose values rest on estimated surface energies, were 0.27 J/m² off (root mean square), but the 24 of a metal on a carbide, nitride or boride, mostly measured as liquid drops and then raised by 28% (the median by which the solid metals' calculated surface energies exceed their liquids' measured surface tensions), were 1.3 J/m² too high on average, and their differences hardly beat predicting none (1.15 against 1.26 J/m²). The work functions of 41 faces, nearly all of elements, were 0.31 eV off, and 0.11 eV too low on average. Works between other compounds, and the distance, are unchecked. About a fifth of the library was added after this comparison: most of its magnets, ordered alloys and semimetals, every crystal of over 24 atoms, and those with Pr, Nd or a noble gas.", "properties": {"work of separation": {"bar": "missed, with an error in a change of 1.18 J/m², against a bar of 0.45 and 1.44 for predicting no change", "least_change_taken_as_resolved": "1.45 J/m²"}, "contact potential": {"bar": "missed, with an error in a change of 0.41 eV, against a bar of 0.30 and 0.82 for predicting no change", "least_change_taken_as_resolved": "0.45 eV"}}}, "warnings": ["Nothing tests how far the two crystals would react in time, or whether this interface could be grown. Other faces, endings or oxygen contents can give very different values."], "substrate": {"formula": "Cu3Al", "space_group": "Pmmn", "lattice_lengths_A": [4.175, 5.096, 4.498], "face": "(021)", "cells_in_the_ending": 1, "outer_planes_before_relaxing": "Cu₃Al, Cu₃Al at 0.7 Å, Cu₃Al at 2.2 Å, Cu₃Al at 2.9 Å", "on_the_relaxed_bare_face": "each element's outermost atom lies at a depth of 0.0 Å for Al and 0.0 Å for Cu", "bare_work_function_eV": 4.74}, "film": {"formula": "SrNb4O6", "space_group": "P4/mmm", "lattice_lengths_A": [4.162, 4.162, 16.19], "face": "(001)", "cells_in_the_ending": 1, "outer_planes_before_relaxing": "SrO, NbO₂ at 2.0 Å", "on_the_relaxed_bare_face": "each element's outermost atom lies at a depth of 0.0 Å for O, 0.3 Å for Sr and 1.9 Å for Nb", "note": "The lattice lengths are the unstrained crystal's, and the bare levels the strained film's.", "bare_work_function_eV": 1.42}, "fit": "5 cells of SrNb₄O₆(001) on 2 of Cu₃Al(021), with [100] along [100], in 86.3 Å² and 206 atoms; the film is strained by +0.3% and −0.6% in the plane and +0.2% along its normal", "values": {"work_of_separation_J_per_m2": 1.63, "shortest_distance_across_A": 1.9, "contact_potential_eV": -3.32}, "standard_errors": {}, "definitions": {"work_of_separation_J_per_m2": "The energy to part the interface into two relaxed slabs, with the film still strained.", "shortest_distance_across_A": "The shortest distance between an atom of the substrate and one of the film.", "contact_potential_eV": "The film's work function less the substrate's, on the bare faces that join."}, "search": ["the learned potential PET-MAD, with D3's dispersion, relaxed 32 placings of 2 pairs of endings, and has a work of separation of 1.87 J/m² for this one", "Cu₃Al ends, before relaxing and in one cell of its face, in Cu₃Al, Cu₃Al at 0.7 Å, Cu₃Al at 2.2 Å, Cu₃Al at 2.9 Å", "SrNb₄O₆ ends, before relaxing and in one cell of its face, in SrO, NbO₂ at 2.0 Å"], "other_endings": ["in the same DFT with SrNb₄O₆ ending in NbO₂, Nb₂O at 2.2 Å, which ranks 0.22 J/m² behind: contact potential −1.75 eV and work of separation 1.40 J/m², with a bare work function of 2.99 eV for SrNb₄O₆ and O–Al nearest across (its joined cell's furthest atom, of Cu, moved 0.23 Å)"], "bonding": "shortest distance across 1.90 Å (O–Al, the film's atom first); contacts within 1.17 times their covalent radii and 0.7 Å of both atoms' shortest: O–Al 2.3 per nm² at 1.90 Å, O–Cu 3.5 per nm² at 2.06–2.13 Å, Sr–Cu 13.9 per nm² at 3.04–3.47 Å, Sr–Al 2.3 per nm² at 3.21–3.34 Å", "structure": {"cell_A": [[4.175, 0.0, 0.0], [0.0, 20.679, 0.0], [0.0, 0.0, 43.2]], "symbols": "Cu Cu Al Cu Cu Al Cu Cu Cu Cu Al Cu Cu Al Cu Cu Cu Cu Al Cu Cu Al Cu Cu Cu Cu Al Cu Cu Al Cu Cu Cu Cu Al Cu Cu Al Cu Cu Cu Cu Al Cu Cu Al Cu Cu Cu Cu Al Cu Cu Al Cu Cu Cu Cu Al Cu Cu Al Cu Cu Cu Cu Al Cu Cu Al Cu Cu Cu Cu Al Cu Cu Al Cu Cu Cu Cu Al Cu Cu Al Cu Cu Cu Cu Al Cu Cu Al Cu Cu O O Nb Nb Nb O Nb O O O Nb Nb Nb O O Sr O Nb O O O Sr O O Nb Nb Nb O Nb O O O Nb Nb Nb O O Sr O Nb O O O Sr O O Nb Nb Nb O Nb O O O Nb Nb Nb O O Sr O Nb O O O Sr O O Nb Nb Nb O Nb O O O Nb Nb Nb O O Sr O Nb O O O Sr O O Nb Nb Nb O Nb O O O Nb Nb Nb O O Sr O Nb O O O Sr", "substrate_atoms": 96, "positions_from_the_learned_potential_A": [[4.17, 3.38, 7.57], [4.17, 5.96, 7.59], [4.17, 8.54, 7.53], [4.17, 0.77, 7.61], [2.09, 9.83, 8.15], [2.08, 2.07, 8.06], [2.09, 4.67, 8.17], [2.09, 7.24, 8.15], [0.0, 9.83, 9.73], [4.17, 2.07, 9.73], [4.17, 4.67, 9.69], [4.17, 7.25, 9.73], [2.09, 5.96, 10.4], [2.09, 8.54, 10.39], [2.09, 0.8, 10.39], [2.09, 3.35, 10.38], [0.0, 5.95, 11.89], [0.0, 8.54, 11.9], [4.18, 0.79, 11.9], [4.17, 3.37, 11.89], [2.09, 2.1, 12.59], [2.09, 4.68, 12.59], [2.09, 7.27, 12.59], [2.09, 9.84, 12.6], [0.0, 2.05, 14.08], [0.0, 4.62, 14.09], [0.0, 7.2, 14.09], [0.0, 9.79, 14.1], [2.09, 8.51, 14.82], [2.09, 0.78, 14.78], [2.09, 3.37, 14.82], [2.09, 5.92, 14.84], [4.18, 8.52, 16.33], [4.17, 0.77, 16.28], [4.17, 3.36, 16.3], [4.17, 5.89, 16.31], [2.09, 4.63, 17.16], [2.08, 7.15, 17.04], [2.09, 9.87, 16.96], [2.09, 2.09, 16.99], [4.17, 4.55, 18.58], [4.17, 7.18, 18.53], [4.17, 9.92, 18.49], [4.17, 2.02, 18.54], [2.08, 0.67, 18.95], [2.09, 3.13, 19.47], [2.08, 5.94, 19.37], [2.08, 8.55, 19.01], [4.17, 13.72, 7.57], [4.17, 16.3, 7.59], [4.17, 18.88, 7.53], [4.17, 11.11, 7.61], [2.09, 20.17, 8.15], [2.08, 12.41, 8.06], [2.09, 15.0, 8.17], [2.09, 17.58, 8.15], [0.0, 20.17, 9.73], [4.17, 12.41, 9.73], [4.17, 15.01, 9.69], [4.17, 17.59, 9.73], [2.09, 16.3, 10.4], [2.09, 18.88, 10.39], [2.09, 11.14, 10.39], [2.09, 13.69, 10.38], [0.0, 16.29, 11.89], [0.0, 18.88, 11.9], [4.18, 11.13, 11.9], [4.17, 13.71, 11.89], [2.09, 12.44, 12.59], [2.09, 15.02, 12.59], [2.09, 17.61, 12.59], [2.09, 20.18, 12.6], [0.0, 12.38, 14.08], [0.0, 14.96, 14.09], [0.0, 17.54, 14.09], [0.0, 20.13, 14.1], [2.09, 18.85, 14.74], [2.09, 11.12, 14.8], [2.09, 13.68, 14.81], [2.09, 16.25, 14.8], [0.0, 18.86, 16.22], [4.17, 11.13, 16.28], [4.17, 13.68, 16.3], [4.17, 16.25, 16.29], [2.09, 14.94, 16.99], [2.08, 17.62, 16.96], [2.09, 20.12, 16.88], [2.09, 12.39, 17.17], [4.17, 15.0, 18.55], [4.17, 17.57, 18.42], [4.17, 20.08, 18.42], [4.17, 12.48, 18.58], [2.08, 11.1, 19.4], [2.09, 13.88, 19.47], [2.08, 16.34, 18.98], [2.08, 18.86, 19.3], [4.17, 14.75, 35.66], [2.08, 16.82, 35.67], [2.09, 14.75, 35.54], [4.17, 14.75, 33.63], [2.09, 16.81, 33.62], [0.0, 16.81, 33.45], [2.09, 14.75, 31.43], [0.0, 14.75, 31.43], [2.09, 16.81, 31.43], [0.0, 16.81, 29.39], [0.0, 14.75, 29.3], [2.09, 16.81, 29.3], [2.09, 14.75, 27.35], [0.0, 14.75, 27.17], [2.09, 16.81, 27.17], [4.17, 16.8, 25.38], [2.09, 14.87, 25.2], [2.09, 14.71, 23.28], [0.0, 14.73, 23.25], [2.09, 16.76, 23.13], [2.09, 14.2, 21.33], [4.17, 16.93, 21.45], [4.17, 10.61, 35.66], [2.08, 12.68, 35.67], [2.09, 10.62, 35.54], [4.17, 10.61, 33.63], [2.09, 12.67, 33.62], [0.0, 12.68, 33.45], [2.09, 10.61, 31.43], [0.0, 10.61, 31.43], [2.09, 12.68, 31.43], [0.0, 12.68, 29.39], [0.0, 10.61, 29.3], [2.09, 12.68, 29.3], [2.09, 10.61, 27.35], [0.0, 10.61, 27.17], [2.09, 12.68, 27.17], [4.17, 12.66, 25.39], [2.09, 10.46, 25.26], [2.09, 10.59, 23.33], [0.0, 10.57, 23.36], [2.09, 12.66, 23.59], [2.09, 10.88, 21.44], [4.17, 12.56, 21.64], [4.17, 6.48, 35.66], [2.08, 8.54, 35.67], [2.09, 6.48, 35.54], [4.17, 6.47, 33.63], [2.09, 8.53, 33.62], [0.0, 8.54, 33.45], [2.09, 6.47, 31.43], [0.0, 6.47, 31.43], [2.09, 8.54, 31.43], [0.0, 8.54, 29.39], [0.0, 6.47, 29.3], [2.09, 8.54, 29.3], [2.09, 6.47, 27.35], [0.0, 6.47, 27.17], [2.09, 8.54, 27.17], [4.17, 8.55, 25.43], [2.09, 6.63, 25.26], [2.09, 6.5, 23.34], [0.0, 6.52, 23.35], [2.09, 8.54, 23.13], [2.09, 6.21, 21.44], [4.17, 8.51, 21.53], [4.17, 2.34, 35.66], [2.08, 4.41, 35.67], [2.09, 2.35, 35.54], [4.17, 2.34, 33.63], [2.09, 4.4, 33.62], [0.0, 4.41, 33.45], [2.09, 2.34, 31.43], [0.0, 2.34, 31.43], [2.09, 4.41, 31.43], [0.0, 4.41, 29.39], [0.0, 2.34, 29.3], [2.09, 4.41, 29.3], [2.09, 2.34, 27.35], [0.0, 2.34, 27.17], [2.09, 4.41, 27.17], [4.16, 4.42, 25.4], [2.09, 2.22, 25.21], [2.09, 2.4, 23.3], [0.0, 2.38, 23.26], [2.09, 4.43, 23.59], [2.09, 2.87, 21.34], [4.17, 4.54, 21.62], [4.17, 18.88, 35.66], [2.08, 0.27, 35.67], [2.09, 18.89, 35.54], [4.17, 18.88, 33.63], [2.09, 0.26, 33.62], [0.0, 0.27, 33.45], [2.09, 18.88, 31.43], [0.0, 18.88, 31.43], [2.09, 0.27, 31.43], [0.0, 0.27, 29.39], [0.0, 18.88, 29.3], [2.09, 0.27, 29.3], [2.09, 18.88, 27.35], [0.0, 18.88, 27.17], [2.09, 0.27, 27.17], [4.15, 0.27, 25.41], [2.1, 18.88, 25.19], [2.09, 18.9, 23.23], [0.01, 18.9, 23.26], [2.09, 0.34, 23.13], [2.1, 18.86, 21.33], [0.0, 0.27, 21.52]], "relaxed_positions_A": [[4.17, 3.38, 7.57], [4.17, 5.96, 7.59], [4.17, 8.54, 7.53], [4.17, 0.77, 7.61], [2.09, 9.83, 8.15], [2.08, 2.07, 8.06], [2.09, 4.67, 8.17], [2.09, 7.24, 8.15], [0.0, 9.83, 9.73], [4.17, 2.07, 9.73], [4.17, 4.67, 9.69], [4.17, 7.25, 9.73], [2.09, 5.96, 10.4], [2.09, 8.54, 10.39], [2.09, 0.8, 10.39], [2.09, 3.35, 10.38], [0.0, 5.95, 11.89], [0.0, 8.54, 11.9], [4.18, 0.79, 11.9], [4.17, 3.37, 11.89], [2.09, 2.1, 12.59], [2.09, 4.68, 12.59], [2.09, 7.27, 12.59], [2.09, 9.84, 12.6], [0.0, 2.05, 14.08], [0.0, 4.62, 14.09], [0.0, 7.2, 14.09], [0.0, 9.79, 14.1], [2.09, 8.51, 14.82], [2.09, 0.79, 14.79], [2.09, 3.38, 14.83], [2.09, 5.91, 14.85], [4.18, 8.53, 16.34], [4.18, 0.77, 16.3], [4.18, 3.36, 16.32], [4.17, 5.89, 16.32], [2.09, 4.62, 17.17], [2.09, 7.15, 17.05], [2.09, 9.86, 17.0], [2.09, 2.09, 17.02], [4.17, 4.56, 18.61], [4.17, 7.19, 18.54], [4.17, 9.91, 18.52], [4.18, 2.01, 18.57], [2.09, 0.67, 18.98], [2.09, 3.14, 19.5], [2.09, 5.95, 19.37], [2.09, 8.53, 19.04], [4.17, 13.72, 7.57], [4.17, 16.3, 7.59], [4.17, 18.88, 7.53], [4.17, 11.11, 7.61], [2.09, 20.17, 8.15], [2.08, 12.41, 8.06], [2.09, 15.0, 8.17], [2.09, 17.58, 8.15], [0.0, 20.17, 9.73], [4.17, 12.41, 9.73], [4.17, 15.01, 9.69], [4.17, 17.59, 9.73], [2.09, 16.3, 10.4], [2.09, 18.88, 10.39], [2.09, 11.14, 10.39], [2.09, 13.69, 10.38], [0.0, 16.29, 11.89], [0.0, 18.88, 11.9], [4.18, 11.13, 11.9], [4.17, 13.71, 11.89], [2.09, 12.44, 12.59], [2.09, 15.02, 12.59], [2.09, 17.61, 12.59], [2.09, 20.18, 12.6], [0.0, 12.38, 14.08], [0.0, 14.96, 14.09], [0.0, 17.54, 14.09], [0.0, 20.13, 14.1], [2.09, 18.86, 14.75], [2.09, 11.12, 14.82], [2.09, 13.68, 14.82], [2.09, 16.26, 14.81], [-0.0, 18.87, 16.23], [4.18, 11.12, 16.31], [4.18, 13.67, 16.32], [4.18, 16.25, 16.3], [2.09, 14.94, 17.0], [2.09, 17.62, 16.97], [2.09, 20.13, 16.91], [2.09, 12.4, 17.19], [4.17, 15.01, 18.56], [4.18, 17.56, 18.45], [4.18, 20.08, 18.44], [4.18, 12.49, 18.62], [2.09, 11.11, 19.38], [2.09, 13.9, 19.5], [2.09, 16.34, 18.99], [2.09, 18.84, 19.32], [4.17, 14.74, 35.69], [2.08, 16.81, 35.7], [2.09, 14.74, 35.56], [4.17, 14.74, 33.66], [2.09, 16.8, 33.65], [0.0, 16.8, 33.48], [2.09, 14.74, 31.46], [0.0, 14.74, 31.46], [2.09, 16.8, 31.46], [0.0, 16.8, 29.42], [0.0, 14.74, 29.32], [2.09, 16.8, 29.32], [2.09, 14.74, 27.37], [0.0, 14.74, 27.2], [2.09, 16.8, 27.2], [4.17, 16.79, 25.41], [2.09, 14.86, 25.24], [2.09, 14.69, 23.31], [-0.0, 14.71, 23.29], [2.09, 16.75, 23.17], [2.09, 14.2, 21.37], [4.17, 16.9, 21.47], [4.17, 10.6, 35.69], [2.08, 12.67, 35.7], [2.09, 10.61, 35.56], [4.17, 10.6, 33.66], [2.09, 12.66, 33.65], [0.0, 12.67, 33.48], [2.09, 10.6, 31.46], [0.0, 10.6, 31.46], [2.09, 12.67, 31.46], [0.0, 12.67, 29.42], [0.0, 10.6, 29.32], [2.09, 12.67, 29.32], [2.09, 10.6, 27.37], [0.0, 10.6, 27.2], [2.09, 12.67, 27.2], [4.17, 12.65, 25.41], [2.09, 10.44, 25.3], [2.09, 10.57, 23.36], [0.0, 10.55, 23.39], [2.09, 12.65, 23.65], [2.09, 10.91, 21.5], [4.17, 12.54, 21.66], [4.17, 6.47, 35.69], [2.08, 8.54, 35.7], [2.09, 6.47, 35.56], [4.17, 6.47, 33.66], [2.09, 8.53, 33.65], [0.0, 8.53, 33.48], [2.09, 6.46, 31.46], [0.0, 6.46, 31.46], [2.09, 8.53, 31.46], [0.0, 8.53, 29.42], [0.0, 6.46, 29.32], [2.09, 8.53, 29.32], [2.09, 6.46, 27.37], [0.0, 6.46, 27.2], [2.09, 8.53, 27.2], [4.17, 8.54, 25.47], [2.09, 6.62, 25.3], [2.09, 6.49, 23.37], [-0.0, 6.51, 23.39], [2.09, 8.53, 23.15], [2.09, 6.16, 21.49], [4.17, 8.48, 21.54], [4.17, 2.33, 35.69], [2.08, 4.4, 35.7], [2.09, 2.34, 35.56], [4.17, 2.33, 33.66], [2.09, 4.39, 33.65], [0.0, 4.4, 33.48], [2.09, 2.33, 31.46], [0.0, 2.33, 31.46], [2.09, 4.4, 31.46], [0.0, 4.4, 29.42], [0.0, 2.33, 29.32], [2.09, 4.4, 29.32], [2.09, 2.33, 27.37], [0.0, 2.33, 27.2], [2.09, 4.4, 27.2], [4.17, 4.42, 25.42], [2.09, 2.21, 25.25], [2.09, 2.39, 23.33], [-0.0, 2.37, 23.29], [2.09, 4.42, 23.65], [2.09, 2.85, 21.37], [4.17, 4.53, 21.65], [4.17, 18.87, 35.69], [2.08, 0.26, 35.7], [2.09, 18.88, 35.56], [4.17, 18.87, 33.66], [2.09, 0.25, 33.65], [0.0, 0.26, 33.48], [2.09, 18.87, 31.46], [0.0, 18.87, 31.46], [2.09, 0.26, 31.46], [0.0, 0.26, 29.42], [0.0, 18.87, 29.32], [2.09, 0.26, 29.32], [2.09, 18.87, 27.37], [0.0, 18.87, 27.2], [2.09, 0.26, 27.2], [4.17, 0.26, 25.43], [2.09, 18.88, 25.24], [2.09, 18.88, 23.27], [0.0, 18.88, 23.31], [2.09, 0.32, 23.17], [2.09, 18.86, 21.38], [-0.0, 0.25, 21.54]], "largest_force_eV_per_A": 0.014}, "run_times": ["structure search with the learned potential PET-MAD and D3 (206 atoms): 716 s on 16 vCPUs (AMD EPYC).", "r²SCAN+rVV10 relaxation of a slab in our DFT code, 5 runs (96 to 206 atoms): 172 to 2,402 s each on 16 vCPUs (AMD EPYC, Intel Xeon).", "r²SCAN+rVV10 single point of a slab in our DFT code, 2 runs (206 atoms): 422 to 644 s each on 60 vCPUs (AMD EPYC, Intel Xeon).", "r²SCAN+rVV10 single point of a slab in our DFT code (96 atoms): 103 s on 16 vCPUs (AMD EPYC).", "r²SCAN+rVV10 single point of a slab in our DFT code, 2 runs (110 atoms): 383 to 656 s each on 16 vCPUs (AMD EPYC, Intel Xeon)."]}